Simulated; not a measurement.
{"formula": "Mg4Rh5In", "space_group": "P4/mmm", "property": "electric field gradients and quadrupole couplings", "method": {"name": "r²SCAN", "program": "dft", "known_error": "In our tests on 74 crystals, 83 quadrupole couplings of various elements lay typically 10% from the measured ones, and within 25% four times in five, though small ones can be far off."}, "notes": ["The gradients are for atoms at rest. Vzz is the tensor's principal value of largest size. A coupling is the size of eQVzz/h, for the isotope's tabulated quadrupole moment Q (Stone, IAEA, INDC(NDS)-0833, 2021). A site's number counts its element's sites in the structure's order.", "Spin–orbit coupling is left out, which can move the gradients at and beside In. In our tests it moved some heavy elements' by next to nothing, and Bi's in Bi₂Se₃ by over half."], "values": {"sites": {"Mg1": {"Vzz_1e21_V_per_m2": 0.07, "asymmetry": 0.0, "isotope": "25Mg", "quadrupole_coupling_size_MHz": 0.316, "highest_NQR_line_MHz": 0.095}, "Mg2": {"Vzz_1e21_V_per_m2": 0.13, "asymmetry": 0.0, "isotope": "25Mg", "quadrupole_coupling_size_MHz": 0.615, "highest_NQR_line_MHz": 0.185}, "Rh1": {"Vzz_1e21_V_per_m2": -1.03, "asymmetry": 0.0}, "Rh2": {"Vzz_1e21_V_per_m2": -0.9, "asymmetry": 0.0}, "Rh3": {"Vzz_1e21_V_per_m2": 0.65, "asymmetry": 0.0}, "In": {"Vzz_1e21_V_per_m2": -2.65, "asymmetry": 0.0, "Vzz_axis": "along c", "isotope": "115In", "quadrupole_coupling_size_MHz": 49.6, "highest_NQR_line_MHz": 8.26}}}, "structure": {"cell": {"a": 3.121, "c": 15.514}, "sites": [["Mg", "2g", 0, 0, 0.0985], ["Mg", "2g", 0, 0, 0.2951], ["Rh", "1c", 0.5, 0.5, 0], ["Rh", "2h", 0.5, 0.5, 0.1968], ["Rh", "2h", 0.5, 0.5, 0.3962], ["In", "1b", 0, 0, 0.5]], "relaxed_in": "r²SCAN", "starting_structure": "a calculated one, made by putting other elements into a structure from the Materials Project or the Crystallography Open Database and relaxing it with the learned potential PET-OMat"}, "ground_state": {"method": "r²SCAN", "program": "dft", "energy_above_hull_meV_per_atom": 19, "magnetic_order": "none"}, "notes_on_the_results": {"notes": ["By Löwdin's projections, In's p orbital along the axis of Vzz holds 0.84 electrons, and the two across it 0.71 each on average. These counts move charge from anions to cations, so they compare only between sites with like neighbours, and to about 0.03 electron. In our tests an imbalance of under 0.2 electron followed the gradient poorly.", "At Mg1, Mg2, Rh1, Rh2 and Rh3, a coarser mesh of k-points may change the gradient by up to a quarter, or by 0.04 × 10²¹ V/m² where it is small."]}, "run_times": {"this_property": ["r²SCAN single point with electric field gradients (10 atoms, 2,646 k-points): 21 s on 16 vCPUs (AMD EPYC).", "r²SCAN single point with electric field gradients (10 atoms, 1,200 k-points): 27 s on 4 vCPUs (AMD EPYC).", "r²SCAN single point (10 atoms, 576 k-points): 21 s on 4 vCPUs (AMD EPYC).", "Together these used 8.8 vCPU-minutes."]}}